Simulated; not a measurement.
{"subject": "A step of wet etching: the Si–N bond of Si(OH)₃–NHSiH₃, attacked in water by OH⁻, with 1 further water molecule", "context": "The cluster is a free molecule that stands for one site of silicon nitride, with no lattice to hold it. The etchant is met in TMAH, KOH and ammonia baths. Clusters and etchants are crossed systematically, so this needn't be a workable etch, and one step's rate isn't a film's etch rate.", "cluster_smiles": "O[Si:1](O)(O)[NH:2][SiH3]", "etchant_smiles": "[OH-:3]", "numbered_atoms": "1 is the centre, 2 leaves it, and 3 or an atom like it attacks. Protons on N, O, S and halogens are free to move, so the names are of the starting forms.", "total_charge": -1, "method": {"search": "A learned potential (OrbMol-v2), with a correction for the solvent that we fitted to DFT, searched at random for the complexes, intermediates and saddles, with protons passing directly or by way of the other molecules. It kept only paths on which the named etchant breaks the named bond, though a water may bind the centre too, and which leave the cluster's other bonds whole. So an attack by another of the molecules, on another bond or on a capping group may be faster. Most of that search ran on a quicker network that we taught to copy the potential, which then refined the lowest. All structures are closed shells, so no path by way of radicals, or of the solid's own electrons and holes, was searched.", "structures_and_vibrations": "B3LYP-D4 in PySCF, in a C-PCM continuum of water with SMD's radii (but at least 2 Å for metals), then converged the lowest candidates, followed each saddle downhill to both its ends by relaxations in short steps, and gave the vibrations, by differences of its forces. Its basis is def2-SVP on H to F, and def2-TZVP on heavier atoms without the main groups' f functions, with diffuse functions on N, chalcogens and halogens. Every structure, vibration and energy here is from DFT or beyond. ", "energies": "Final energies are single points by PySCF, in the def2-TZVPD basis with density fitting, in SMD's continuum of water at 25 °C, with SMD18's radii for Br and I and at least 2 Å for each metal. Elements past Kr have def2's scalar-relativistic core potentials, and there is no other relativity, no spin–orbit coupling and no counterpoise correction. The second continuum is C-PCM, with 1.2 times the van der Waals radii (1.32 Å for H, and at least 2.4 Å for metals) and no surface tensions. The values in a vacuum are on the same structures. There most ions with two or more negative charges don't bind their last electrons, which only the basis holds in. CCSD(T) is a composite estimate of its basis limit in a vacuum, with ωB97M-V's solvation energy added: Hartree–Fock in quadruple zeta, MP2's correlation extrapolated from triple and quadruple zeta (both by PySCF), and Psi4's DLPNO-CCSD(T) less its local MP2 in triple zeta, with its normal cut-offs, but for a tight one on pairs and looser ones on triples. The bases are jun-cc-pV(n+d)Z for H, B to F and Al to Cl, cc-pwCVnZ for the d block, and aug-cc-pwCVnZ less its highest diffuse shell for the heavier p block, with core potentials from Cu on. The d block's outer cores and the heavier p block's d shells are correlated, and other cores are frozen. On 14 small reactions of ours, the local approximation was 0.014 eV (0.6% of their mean size) from canonical CCSD(T) on average, and at most 0.04 eV (3%), and bound every complex a little too weakly.", "charges_and_bond_orders": "Charges, Wiberg's bond orders (both in intrinsic atomic orbitals) and frontier levels are ωB97M-V's in SMD. Atoms are numbered by their lines in that point's own structure, and angles are in degrees.", "free_energies": "A free energy adds to each method's energy the zero-point and thermal terms of a rigid rotor and harmonic oscillator, with Grimme's free-rotor entropy for soft modes, at 1 mol/L. Each state is the lowest arrangement that was found for it, with no symmetry number or entropy of conformers, so values are for one bond. Changes of conformer and of hydrogen bonds, the moves of protons away from an intermediate's centre or within the reactants' and products' complexes, and a metal's uptake of water are all taken to be fast.", "barriers_and_rates": "The barrier is the largest rise in free energy along the path, from the separate reactants, their complex, or any intermediate that is reached before that rise's top. B3LYP-D4, with estimated thermal terms, judges which minima off the path are so reached. But where such a minimum seemed deep enough to raise the barrier, and its way in lay within about 30 kJ/mol of that top, ωB97M-V at 25 °C settles it for all methods. Every method's barrier is along the path that is lowest by ωB97M-V, which needn't be its own lowest. Rates are Eyring's, with no tunnelling or recrossing. The continuum is that of pure water at 25 °C at every temperature, which is a rough stand-in for a hot or concentrated bath, and its own entropy is counted in the energy. Bringing molecules together costs a gas's entropy here, so a barrier from the separate reactants probably grows too fast with temperature, by roughly 15 kJ/mol in 100 K, and these rates give no reliable activation energy."}, "known_errors": "These calculations missed their check against measurements, in every method. On 31 measured rates of molecules in water, ωB97M-V's barriers are 13 kJ/mol (17%) off on average, which is over a hundredfold in rate. It orders 49 of 53 clearly different pairs of molecules' rates rightly, but its differences are about as far off as the measured ones are large. Against 19 etch rates of Si, Ge and their compounds, each taken as one site's barrier, it's 27 kJ/mol (30%) off, and orders only 16 of 21 clear pairs rightly, so it doesn't predict selectivities. Its 22 activation energies are 30 kJ/mol (51%) too low on average. No molecule tested an oxidation, fluoride's attack on Si, or any bond of Si or Ge but Si–O, and nothing tested HfO₂, ZrO₂, a low-k film or any III–V compound but AlN. For Si–N bonds, ωB97M-V's barriers are 38 kJ/mol (40%) too low on average against six etch rates of silicon nitride, and they wrongly make it faster than silica in dilute HF. The continuum alone hydrates a small ion too weakly, so with few waters the separate reactants lie too high, by tens of kJ/mol where there are none, and the levels above them are too low. The barrier can still be much higher, with so little water to carry a proton or hydrate the group that leaves. Water's own path also runs in such a bath, so a barrier above water's doesn't mean that this etchant slows the step. In our own tests, three new searches in place of the one, with an earlier and less thorough way of following them up, moved 102 barriers by 4 kJ/mol (6%) on average, 13 of them by over 10, and by at most 26. Converging and vibrating the structures again in a triple-zeta basis on every atom moved 21 smaller cases' barriers by 1.2 kJ/mol (1.4%) on average, and by at most 4. The forces leave out the grid's response. Adding it, on a finer grid, moved 34 structures' free energies by 0.3 kJ/mol on average (0.4% of a typical barrier), and by at most 3.", "separate_reactants": {"about": "The zero of every level is the cluster alone at 1 mol/L, and the etchant together with its waters at 1 mol/L, each in the continuum.", "cluster": {"centre": "Si2", "centre's_charge": 1.91, "centre's_neighbours": [{"atoms": "Si2–N5", "group": "NH(Si), which leaves", "length_ang": 1.702, "bond_order": 0.78, "charge": -1.22, "hydrogen_bonds_accepted": 0}, {"atoms": "Si2–O1", "group": "OH", "length_ang": 1.643, "bond_order": 0.74, "charge": -0.91, "hydrogen_bonds_accepted": 0, "angle_from_the_leaving_atom": 114}, {"atoms": "Si2–O3", "group": "OH", "length_ang": 1.643, "bond_order": 0.74, "charge": -0.91, "hydrogen_bonds_accepted": 0, "angle_from_the_leaving_atom": 103}, {"atoms": "Si2–O4", "group": "OH", "length_ang": 1.643, "bond_order": 0.74, "charge": -0.91, "hydrogen_bonds_accepted": 0, "angle_from_the_leaving_atom": 115}], "highest_filled_eV": -9.897, "lowest_empty_eV": 0.642}, "etchant_with_its_waters": {"molecules": "OH⁻ + H₂O", "highest_filled_eV": -9.357}}, "mechanism": "associative: the centre takes a new group, and the bond breaks afterwards", "lowest_path_found": [{"point": "the reactants' complex", "molecules": "Si₂H₆NO₃⁻ + 2 H₂O", "free_energy_at_25_C_kJ_per_mol": {"ωB97M-V": -24.7, "PBE0-D3(BJ)": -27.2, "r²SCAN-D4": -30.6, "LC-ωPBE-D3(BJ)": -20.5, "CCSD(T)": -25.9, "ωB97M-V in C-PCM": -36.3}, "energy_without_thermal_terms_by_ωB97M-V_kJ_per_mol": -81.2, "centre": "Si2", "centre's_charge": 1.83, "centre's_neighbours": [{"atoms": "Si2–N5", "group": "NH(Si), which leaves", "length_ang": 1.737, "bond_order": 0.7, "charge": -1.22, "hydrogen_bonds_accepted": 0}, {"atoms": "Si2–O1", "group": "OH", "length_ang": 1.673, "bond_order": 0.69, "charge": -0.93, "hydrogen_bonds_accepted": 0, "angle_from_the_leaving_atom": 109}, {"atoms": "Si2–O3", "group": "O", "length_ang": 1.586, "bond_order": 0.99, "charge": -1.15, "hydrogen_bonds_accepted": 1, "angle_from_the_leaving_atom": 109}, {"atoms": "Si2–O4", "group": "OH", "length_ang": 1.664, "bond_order": 0.7, "charge": -0.96, "hydrogen_bonds_accepted": 0, "angle_from_the_leaving_atom": 110}]}, {"point": "saddle 1", "what": "Between the two ends of its descents, Si2–O8 forms and H11 moves from O8 to O4.", "unstable_mode_per_cm": "198i", "that_mode_mostly_changes": ["Si2–O8"], "free_energy_at_25_C_kJ_per_mol": {"ωB97M-V": 25.6, "PBE0-D3(BJ)": 27.5, "r²SCAN-D4": 20.8, "LC-ωPBE-D3(BJ)": 31.8, "CCSD(T)": 28.6, "ωB97M-V in C-PCM": 9.4}, "energy_without_thermal_terms_by_ωB97M-V_kJ_per_mol": -34.3, "centre": "Si2", "centre's_charge": 1.85, "centre's_neighbours": [{"atoms": "Si2–N5", "group": "NH(Si), which leaves", "length_ang": 1.725, "bond_order": 0.74, "charge": -1.2, "hydrogen_bonds_accepted": 0}, {"atoms": "Si2–O1", "group": "OH", "length_ang": 1.689, "bond_order": 0.65, "charge": -0.94, "hydrogen_bonds_accepted": 0, "angle_from_the_leaving_atom": 101}, {"atoms": "Si2–O3", "group": "OH", "length_ang": 1.653, "bond_order": 0.74, "charge": -0.94, "hydrogen_bonds_accepted": 0, "angle_from_the_leaving_atom": 117}, {"atoms": "Si2–O4", "group": "OH", "length_ang": 1.662, "bond_order": 0.71, "charge": -0.94, "hydrogen_bonds_accepted": 0, "angle_from_the_leaving_atom": 119}, {"atoms": "Si2–O8", "group": "OH", "length_ang": 2.408, "bond_order": 0.2, "charge": -0.98, "hydrogen_bonds_accepted": 1, "angle_from_the_leaving_atom": 84}]}, {"point": "intermediate 1", "what": "an adduct", "molecules": "Si₂H₈NO₄⁻ + H₂O", "free_energy_at_25_C_kJ_per_mol": {"ωB97M-V": -14.5, "PBE0-D3(BJ)": -8.8, "r²SCAN-D4": -13.5, "LC-ωPBE-D3(BJ)": -9.6, "CCSD(T)": -14.9, "ωB97M-V in C-PCM": -27.6}, "energy_without_thermal_terms_by_ωB97M-V_kJ_per_mol": -77.9, "centre": "Si2", "centre's_charge": 1.83, "centre's_neighbours": [{"atoms": "Si2–N5", "group": "NH(Si), which leaves", "length_ang": 1.752, "bond_order": 0.7, "charge": -1.2, "hydrogen_bonds_accepted": 0}, {"atoms": "Si2–O1", "group": "OH", "length_ang": 1.808, "bond_order": 0.5, "charge": -0.9, "hydrogen_bonds_accepted": 1, "angle_from_the_leaving_atom": 90}, {"atoms": "Si2–O3", "group": "OH", "length_ang": 1.769, "bond_order": 0.56, "charge": -0.98, "hydrogen_bonds_accepted": 0, "angle_from_the_leaving_atom": 94}, {"atoms": "Si2–O4", "group": "OH", "length_ang": 1.704, "bond_order": 0.66, "charge": -0.94, "hydrogen_bonds_accepted": 0, "angle_from_the_leaving_atom": 120}, {"atoms": "Si2–O7", "group": "OH", "length_ang": 1.705, "bond_order": 0.66, "charge": -0.94, "hydrogen_bonds_accepted": 0, "angle_from_the_leaving_atom": 118}]}, {"point": "saddle 2", "what": "Between the two ends of its descents, H16 moves from O7 to N5.", "unstable_mode_per_cm": "918i", "that_mode_mostly_changes": ["O7–H16", "N5–H16"], "free_energy_at_25_C_kJ_per_mol": {"ωB97M-V": 26.8, "PBE0-D3(BJ)": 24.1, "r²SCAN-D4": 15.3, "LC-ωPBE-D3(BJ)": 27.8, "CCSD(T)": 28.7, "ωB97M-V in C-PCM": 15.6}, "energy_without_thermal_terms_by_ωB97M-V_kJ_per_mol": -33.6, "centre": "Si2", "centre's_charge": 1.84, "centre's_neighbours": [{"atoms": "Si2–N5", "group": "NH₂(Si), which leaves", "length_ang": 1.956, "bond_order": 0.46, "charge": -1.04, "hydrogen_bonds_accepted": 0}, {"atoms": "Si2–O1", "group": "OH", "length_ang": 1.694, "bond_order": 0.66, "charge": -0.92, "hydrogen_bonds_accepted": 0, "angle_from_the_leaving_atom": 86}, {"atoms": "Si2–O3", "group": "OH", "length_ang": 1.679, "bond_order": 0.71, "charge": -0.96, "hydrogen_bonds_accepted": 0, "angle_from_the_leaving_atom": 91}, {"atoms": "Si2–O4", "group": "OH", "length_ang": 1.76, "bond_order": 0.59, "charge": -0.97, "hydrogen_bonds_accepted": 0, "angle_from_the_leaving_atom": 176}, {"atoms": "Si2–O8", "group": "OH", "length_ang": 1.693, "bond_order": 0.67, "charge": -0.94, "hydrogen_bonds_accepted": 0, "angle_from_the_leaving_atom": 87}], "other_changing_bonds": [{"atoms": "N5–H16", "length_ang": 1.228, "bond_order": 0.5}, {"atoms": "O7–H16", "length_ang": 1.295, "bond_order": 0.36}]}, {"point": "intermediate 2", "what": "an adduct", "molecules": "Si₂H₉NO₄ + OH⁻", "free_energy_at_25_C_kJ_per_mol": {"ωB97M-V": 22.5, "PBE0-D3(BJ)": 25.8, "r²SCAN-D4": 17.8, "LC-ωPBE-D3(BJ)": 26.4, "CCSD(T)": 26.7, "ωB97M-V in C-PCM": 16.7}, "energy_without_thermal_terms_by_ωB97M-V_kJ_per_mol": -45.5, "centre": "Si2", "centre's_charge": 1.85, "centre's_neighbours": [{"atoms": "Si2–N5", "group": "NH₂(Si), which leaves", "length_ang": 2.098, "bond_order": 0.33, "charge": -0.94, "hydrogen_bonds_accepted": 0}, {"atoms": "Si2–O1", "group": "OH", "length_ang": 1.686, "bond_order": 0.67, "charge": -0.94, "hydrogen_bonds_accepted": 0, "angle_from_the_leaving_atom": 83}, {"atoms": "Si2–O3", "group": "OH", "length_ang": 1.659, "bond_order": 0.74, "charge": -0.97, "hydrogen_bonds_accepted": 0, "angle_from_the_leaving_atom": 84}, {"atoms": "Si2–O4", "group": "OH", "length_ang": 1.718, "bond_order": 0.66, "charge": -1.0, "hydrogen_bonds_accepted": 0, "angle_from_the_leaving_atom": 178}, {"atoms": "Si2–O7", "group": "OH", "length_ang": 1.686, "bond_order": 0.68, "charge": -0.94, "hydrogen_bonds_accepted": 0, "angle_from_the_leaving_atom": 83}]}, {"point": "saddle 3", "what": "Between the two ends of its descents, Si2–N5 breaks and H9 moves from O1 to O8.", "unstable_mode_per_cm": "777i", "that_mode_mostly_changes": ["O8–H9", "O1–H9"], "free_energy_at_25_C_kJ_per_mol": {"ωB97M-V": 16.7, "PBE0-D3(BJ)": 18.4, "r²SCAN-D4": 8.5, "LC-ωPBE-D3(BJ)": 20.3, "CCSD(T)": 22.5, "ωB97M-V in C-PCM": 10.5}, "energy_without_thermal_terms_by_ωB97M-V_kJ_per_mol": -39.8, "note": "By ωB97M-V, with the thermal terms, it lies under a neighbouring minimum, and so is no barrier from that side.", "centre": "Si2", "centre's_charge": 1.84, "centre's_neighbours": [{"atoms": "Si2–N5", "group": "NH₂(Si), which leaves", "length_ang": 2.176, "bond_order": 0.29, "charge": -0.95, "hydrogen_bonds_accepted": 0}, {"atoms": "Si2–O1", "group": "OH", "length_ang": 1.63, "bond_order": 0.83, "charge": -1.06, "hydrogen_bonds_accepted": 0, "angle_from_the_leaving_atom": 85}, {"atoms": "Si2–O3", "group": "OH", "length_ang": 1.687, "bond_order": 0.66, "charge": -0.92, "hydrogen_bonds_accepted": 0, "angle_from_the_leaving_atom": 81}, {"atoms": "Si2–O4", "group": "OH", "length_ang": 1.731, "bond_order": 0.63, "charge": -0.98, "hydrogen_bonds_accepted": 0, "angle_from_the_leaving_atom": 175}, {"atoms": "Si2–O7", "group": "OH", "length_ang": 1.687, "bond_order": 0.67, "charge": -0.94, "hydrogen_bonds_accepted": 0, "angle_from_the_leaving_atom": 82}], "other_changing_bonds": [{"atoms": "O1–H9", "length_ang": 1.169, "bond_order": 0.47}, {"atoms": "O8–H9", "length_ang": 1.265, "bond_order": 0.39}]}, {"point": "the products' complex", "molecules": "SiH₃O₄⁻ + SiH₅N + H₂O", "free_energy_at_25_C_kJ_per_mol": {"ωB97M-V": -50.4, "PBE0-D3(BJ)": -51.4, "r²SCAN-D4": -56.8, "LC-ωPBE-D3(BJ)": -45.0, "CCSD(T)": -51.0, "ωB97M-V in C-PCM": -59.9}, "energy_without_thermal_terms_by_ωB97M-V_kJ_per_mol": -104.6, "centre": "Si2", "centre's_charge": 1.86, "centre's_neighbours": [{"atoms": "Si2–N5", "group": "NH₂(Si), which leaves", "length_ang": 3.722, "bond_order": 0, "charge": -1.01, "hydrogen_bonds_accepted": 1}, {"atoms": "Si2–O1", "group": "OH", "length_ang": 1.672, "bond_order": 0.67, "charge": -0.94, "hydrogen_bonds_accepted": 0}, {"atoms": "Si2–O3", "group": "OH", "length_ang": 1.672, "bond_order": 0.68, "charge": -0.94, "hydrogen_bonds_accepted": 0}, {"atoms": "Si2–O4", "group": "OH", "length_ang": 1.654, "bond_order": 0.71, "charge": -0.97, "hydrogen_bonds_accepted": 0}, {"atoms": "Si2–O7", "group": "O", "length_ang": 1.58, "bond_order": 1.03, "charge": -1.16, "hydrogen_bonds_accepted": 1}]}], "barrier": {"at_25_C_kJ_per_mol": {"ωB97M-V": 51.4, "PBE0-D3(BJ)": 54.6, "r²SCAN-D4": 51.4, "LC-ωPBE-D3(BJ)": 52.3, "CCSD(T)": 54.6, "ωB97M-V in C-PCM": 53.1}, "range_over_the_methods_kJ_per_mol": 3.2, "that_range_as_percent_of_ωB97M-V's_barrier": 6, "by_ωB97M-V_it_runs": "from the reactants' complex to saddle 2", "its_parts_by_ωB97M-V_kJ_per_mol": {"energy_in_a_vacuum": 34.7, "the_continuum": 12.9, "zero_point_energy": -4.1, "thermal_enthalpy": -5.5, "minus_T_times_entropy": 13.4}, "the_same_rise_by_the_structures'_B3LYP-D4_kJ_per_mol": 70.0}, "rates": [{"celsius": 25, "barrier_by_ωB97M-V_kJ_per_mol": 51.4, "log10_of_the_rate_per_second_with_1_mol_per_L_of_etchant": {"ωB97M-V": 3.8, "PBE0-D3(BJ)": 3.2, "r²SCAN-D4": 3.8, "LC-ωPBE-D3(BJ)": 3.6, "CCSD(T)": 3.2, "ωB97M-V in C-PCM": 3.5}, "log10_of_the_dilute_rate_constant_from_the_separate_reactants_by_ωB97M-V_L_per_mol_s": 8.1}, {"celsius": 80, "barrier_by_ωB97M-V_kJ_per_mol": 53.4, "log10_of_the_rate_per_second_with_1_mol_per_L_of_etchant": {"ωB97M-V": 5.0, "PBE0-D3(BJ)": 4.6, "r²SCAN-D4": 5.1, "LC-ωPBE-D3(BJ)": 4.9, "CCSD(T)": 4.5, "ωB97M-V in C-PCM": 4.8}}], "net_reaction": {"about": "That bond's reaction with the neutral reagent, between separate molecules in the continuum with no explicit water, each at 1 mol/L but for water, which is pure. Against eight measured equilibria, ωB97M-V's net reactions are 28 kJ/mol (109%) too favourable for the four in which HF replaces a borate's OH, and 6 (47%) off on average for the rest.", "smiles": "O + O[Si](O)(O)N[SiH3] >> N[SiH3] + O[Si](O)(O)O", "free_energy_at_25_C_kJ_per_mol": {"ωB97M-V": -37.4, "PBE0-D3(BJ)": -35.2, "r²SCAN-D4": -40.4, "LC-ωPBE-D3(BJ)": -33.6, "CCSD(T)": -36.3, "ωB97M-V in C-PCM": -41.5}, "energy_without_thermal_terms_by_ωB97M-V_kJ_per_mol": -22.4}, "other_saddles_or_held_points": {"about": "These are the structures' own B3LYP-D4 energies, with no thermal terms, above the reactants' complex. None is on the paths above.", "list": [{"between": ["the products' complex", "intermediate 1"], "is_a_saddle": true, "energy_kJ_per_mol": 72.5, "changing_bonds_ang": ["Si–N 2.00", "N–H 1.22", "O–H 1.31"]}]}, "starts_in_the_search": 11420, "series": ["Si–NHSiH₃, with NH₂ or OH on the centre, in which what changes is the number of OH groups on the centre", "Si–NHSiH₃, with OH or F on the centre, in which what changes is the number of F groups on the centre", "Si(OH)–NHSiH₃, with OH or NHSiH₃ on the centre, in which what changes is the number of NHSiH₃ groups on the centre", "Si(OH)₃ bound to N, in which what changes is the group that leaves", "Si(OH)₃ bound to SiH₃ through a bridge, in which what changes is the bridge", "Si(OH)₃–NHSiH₃ with each etchant"], "structures_ang": {"the separate cluster": ["O 0.000 -0.064 -2.437", "Si -0.489 0.270 -0.905", "O 0.130 1.678 -0.326", "O -2.114 0.338 -1.137", "N 0.019 -0.865 0.258", "Si 0.918 -0.615 1.723", "H 0.947 -0.204 -2.588", "H -0.049 2.507 -0.793", "H -2.675 0.465 -0.358", "H -0.240 -1.836 0.075", "H 2.266 -0.049 1.460", "H 1.068 -1.937 2.377", "H 0.219 0.311 2.650"], "the reactants' complex": ["O 0.065 -0.111 -3.072", "Si 0.156 -0.046 -1.402", "O 0.424 1.394 -0.795", "O 1.377 -1.153 -1.176", "N -1.322 -0.665 -0.731", "Si -2.296 0.091 0.471", "O 1.473 1.484 1.557", "O 2.039 -1.173 1.527", "H -0.641 0.419 -3.468", "H 1.066 1.485 0.615", "H 1.357 -1.621 2.050", "H -1.621 -1.595 -1.025", "H -2.830 1.410 0.036", "H -3.451 -0.801 0.758", "H -1.575 0.329 1.751", "H 2.281 2.013 1.492", "H 1.643 -1.257 -0.233", "H 1.856 -0.202 1.643"], "saddle 1": ["O 0.500 1.555 -1.733", "Si 0.098 0.860 -0.247", "O -1.548 0.999 -0.300", "O 0.916 1.963 0.689", "N 0.756 -0.721 -0.450", "Si 1.728 -1.280 -1.762", "O -2.747 -0.433 1.775", "O -0.308 0.131 2.012", "H -0.067 1.311 -2.477", "H -2.070 0.531 0.389", "H 0.773 1.656 1.607", "H 0.608 -1.386 0.306", "H 1.025 -1.225 -3.072", "H 2.079 -2.697 -1.484", "H 2.994 -0.514 -1.922", "H -3.251 0.115 2.393", "H -1.743 -0.260 1.996", "H 0.257 -0.606 2.281"], "intermediate 1": ["O -0.644 0.957 -0.383", "Si -0.909 -0.554 0.573", "O -1.285 -2.008 1.509", "O -2.012 0.319 1.535", "N 0.795 -0.583 0.978", "Si 1.989 0.518 0.423", "O -1.404 -1.336 -0.859", "O -0.054 1.285 -2.964", "H -0.837 1.767 0.108", "H -0.921 -2.812 1.116", "H -2.396 -0.234 2.231", "H -1.342 -0.762 -1.634", "H 1.788 1.931 0.848", "H 3.288 0.083 1.021", "H 2.196 0.532 -1.051", "H 1.118 -1.336 1.583", "H -0.253 1.180 -1.992", "H 0.883 1.053 -3.042"], "saddle 2": ["O 0.588 -0.294 1.613", "Si 1.123 -0.169 0.010", "O 0.940 -1.519 -0.972", "O 2.791 -0.581 0.393", "N -0.694 0.421 -0.408", "Si -1.601 1.331 0.790", "O -1.760 -1.736 -1.137", "O 1.638 1.321 -0.609", "H 1.301 -0.509 2.230", "H -0.003 -1.733 -1.190", "H 2.922 -1.528 0.534", "H -0.644 0.960 -1.278", "H -2.229 0.410 1.763", "H -2.690 2.063 0.087", "H -0.780 2.337 1.505", "H -1.310 -0.586 -0.746", "H -2.194 -1.585 -1.990", "H 2.603 1.398 -0.597"], "intermediate 2": ["O 0.023 1.052 -1.636", "Si -0.696 0.357 -0.278", "O 0.201 0.047 1.083", "O -1.472 1.786 0.277", "N 0.229 -1.379 -1.009", "Si 1.971 -1.528 -0.646", "O -2.104 -0.519 -0.578", "O -0.276 2.004 2.671", "H -0.144 2.005 -1.667", "H 0.064 0.772 1.805", "H -1.162 2.020 1.196", "H -0.286 -2.166 -0.601", "H 2.122 -2.174 0.673", "H 2.616 -0.202 -0.688", "H 2.588 -2.392 -1.684", "H -2.889 -0.010 -0.327", "H -0.827 1.750 3.425", "H 0.043 -1.425 -2.016"], "saddle 3": ["O -0.053 1.666 0.242", "Si 0.197 0.227 -0.482", "O -1.112 -0.726 -0.956", "O 0.604 0.774 -2.072", "N -0.297 -0.633 1.455", "Si -0.767 -2.344 1.511", "O 1.630 -0.623 -0.215", "O 0.264 3.468 -1.358", "H 0.107 2.571 -0.480", "H -1.280 -0.647 -1.906", "H 0.581 1.755 -2.106", "H 0.519 -0.432 2.041", "H -2.212 -2.441 1.216", "H -0.516 -2.884 2.872", "H 0.035 -3.119 0.543", "H 2.245 -0.499 -0.953", "H 1.098 3.918 -1.164", "H -1.043 -0.029 1.812"], "the products' complex": ["O 2.329 -0.985 0.309", "Si 1.869 0.413 -0.482", "O 3.322 1.204 -0.727", "O 1.101 1.297 0.686", "N -1.551 0.466 0.985", "Si -1.609 -1.184 1.528", "O 1.042 0.167 -1.805", "O -1.522 0.538 -2.041", "H 2.615 -1.713 -0.262", "H 3.288 1.956 -1.335", "H 0.154 1.033 0.851", "H -1.774 0.601 -0.011", "H -2.978 -1.766 1.609", "H -1.003 -1.259 2.880", "H -0.817 -1.993 0.571", "H -0.522 0.378 -1.943", "H -1.880 -0.303 -2.358", "H -2.063 1.150 1.544"]}, "run_times": ["search by a learned potential (OrbMol-v2) plus a model of solvation, 2 runs (13 to 18 atoms): 157 to 976 s each on 16 vCPUs (AMD EPYC).", "convergence of saddles, with the descents to their ends, by B3LYP-D4 in C-PCM water, in PySCF, 4 runs (18 atoms): 263 to 378 s each on 8 vCPUs (AMD EPYC, Intel Xeon).", "relaxation of the lowest candidates by B3LYP-D4 in C-PCM water, in PySCF, 4 runs (18 atoms): 211 to 242 s each on 8 vCPUs (AMD EPYC, Intel Xeon).", "vibrations by B3LYP-D4 in C-PCM water, in PySCF, 7 runs (18 atoms): 179 to 274 s each on 16 vCPUs (AMD EPYC, Intel Xeon).", "def2-TZVPD single points in PySCF, in four functionals in SMD water, and in ωB97M-V also in C-PCM and a vacuum, 13 runs (3 to 18 atoms): 18 to 419 s each on 4 vCPUs (AMD EPYC, Intel Xeon).", "relaxation of the lowest candidates by B3LYP-D4 in C-PCM water, in PySCF, 5 runs (3 to 13 atoms): 17 to 172 s each on 4 vCPUs (AMD EPYC).", "vibrations by B3LYP-D4 in C-PCM water, in PySCF, 5 runs (3 to 13 atoms): 7 to 272 s each on 4 vCPUs (AMD EPYC).", "search by a learned potential (OrbMol-v2) plus a model of solvation, 4 runs (3 to 9 atoms): 10 to 234 s each on 4 vCPUs (AMD EPYC)."]}